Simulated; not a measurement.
{"formula": "Sr2MnRh4Ge3", "space_group": "P-4m2", "property": "altermagnetism and spin splitting", "method": {"name": "r²SCAN", "program": "dft", "known_error": "Its classing of a given order agreed with a second analysis for all 137 antiferromagnets in our tests, so it is as sure as the calculated order and structure."}, "notes": ["In the calculated order, spins are opposed in all of the Mn–Mn pairs at 4.25 Å and in none at 6.01 Å. The real crystal's pattern can be another.", "The remaining notes are on the crystal's structure and ground state.", "r²SCAN can give a metal moments that are too large, or that the real one lacks, and can choose the wrong order."], "structure": {"cell": {"a": 4.25, "c": 10.351}, "sites": [["Sr", "2g", 0, 0.5, 0.2511], ["Mn", "1a", 0, 0, 0], ["Rh", "1c", 0.5, 0.5, 0.5], ["Rh", "1d", 0, 0, 0.5], ["Rh", "2g", 0, 0.5, 0.8691], ["Ge", "1b", 0.5, 0.5, 0], ["Ge", "2g", 0, 0.5, 0.6233]], "relaxed_in": "r²SCAN", "starting_structure": "a calculated one from the Alexandria database"}, "values": {"is_altermagnet": false, "largest_spin_moment_within_a_sphere_μB": 3.83}, "ground_state": {"method": "r²SCAN", "program": "dft", "energy_above_hull_meV_per_atom": 12, "magnetic_order": "antiferromagnetic"}, "notes_on_the_results": {"notes": ["It isn't an altermagnet, since a translation takes one spin's atoms to the other's, which makes the two spins' bands the same at every k-point. None of the orders that were searched is one."]}}